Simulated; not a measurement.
{"formula": "Mg2Ga7", "space_group": "P-31m", "property": "electric field gradients and quadrupole couplings", "method": {"name": "r²SCAN", "program": "dft", "known_error": "In our tests on 74 crystals, 83 quadrupole couplings of various elements lay typically 10% from the measured ones, and within 25% four times in five, though small ones can be far off."}, "notes": ["The gradients are for atoms at rest. Vzz is the tensor's principal value of largest size. A coupling is the size of eQVzz/h, for the isotope's tabulated quadrupole moment Q (Stone, IAEA, INDC(NDS)-0833, 2021). A site's number counts its element's sites in the structure's order."], "caution": "Some of these results are doubtful; see the notes after them.", "values": {"sites": {"Mg": {"Vzz_1e21_V_per_m2": -1.03, "asymmetry": 0.0, "isotope": "25Mg", "quadrupole_coupling_size_MHz": 4.98, "highest_NQR_line_MHz": 1.49}, "Ga1": {"Vzz_1e21_V_per_m2": -3.64, "asymmetry": 0.0, "Vzz_axis": "along c", "isotope": "69Ga", "quadrupole_coupling_size_MHz": 15.1, "highest_NQR_line_MHz": 7.53}, "Ga2": {"Vzz_1e21_V_per_m2": -8.2, "asymmetry": 0.08, "Vzz_axis": "at 39° to its shortest bond (to Ga)", "isotope": "69Ga", "quadrupole_coupling_size_MHz": 33.9, "highest_NQR_line_MHz": 17.0}}}, "structure": {"cell": {"a": 5.647, "c": 6.11}, "sites": [["Mg", "2c", "1/3", "2/3", 0], ["Ga", "1a", 0, 0, 0], ["Ga", "6k", 0.3247, 0, 0.3438]], "relaxed_in": "r²SCAN", "starting_structure": "a calculated one from the Alexandria database"}, "ground_state": {"method": "r²SCAN", "program": "dft", "energy_above_hull_meV_per_atom": 127, "magnetic_order": "none"}, "notes_on_the_results": {"notes": ["By Löwdin's projections, Ga1's p orbital along the axis of Vzz holds 0.71 electrons, and the two across it 0.77 each on average; Ga2's p orbital along the axis of Vzz holds 0.88 electrons, and the two across it 0.61 each on average. These counts move charge from anions to cations, so they compare only between sites with like neighbours, and to about 0.03 electron. In our tests such counts followed large changes of a gradient, but not always those of about 10%.", "At Mg, a coarser mesh of k-points may change the gradient by up to a quarter, or by 0.04 × 10²¹ V/m² where it is small."]}, "run_times": {"this_property": ["r²SCAN single point with electric field gradients, 2 runs (9 atoms): 8 s (11×11×11 k-mesh) and 19 s (3,150 k-points) on 16 vCPUs (AMD EPYC).", "r²SCAN single point (9 atoms, 648 k-points): 19 s on 4 vCPUs (AMD EPYC).", "Together these used 8.5 vCPU-minutes."]}}